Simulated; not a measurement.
{"formula": "Zr2CSb", "space_group": "P6_3/mmc", "property": "Bader charges", "method": {"name": "r²SCAN, with Bader's analysis of the density", "program": "our DFT code", "known_error": "In our tests on over 100 crystals, our DFT code's and VASP's mean charges of an element differed by 0.01 e in the median, and by about 0.3 e at most, in perchlorates, where our DFT code's match a calculation with all the electrons."}, "notes": ["A Bader charge is not an oxidation state: in a salt it's usually smaller, and in an alloy it also counts how the atoms share the space.", "Our own script averages the atoms' charges, and gives any maximum of the density on a bond between two like atoms of a non-metal or metalloid to those atoms.", "Electrons between the atoms, as in an electride, count as an atom's unless the density has a maximum there.", "The values leave out spin–orbit coupling."], "structure": {"cell": {"a": 3.459, "c": 13.926}, "sites": [["Zr", "4f", "1/3", "2/3", 0.5876], ["C", "2a", 0, 0, 0], ["Sb", "2c", "1/3", "2/3", 0.25]], "relaxed_in": "r²SCAN", "starting_structure": "a calculated one, made by putting other elements into a structure from the Materials Project or the Crystallography Open Database and relaxing it with the learned potential PET-OMat"}, "values": {"mean_charges_e": {"Zr": 1.65, "C": -2.21, "Sb": -1.09}, "mean_basin_volumes_Å3": {"Zr": 13.8, "C": 15.5, "Sb": 28.9}}, "ground_state": {"method": "r²SCAN", "program": "our DFT code", "energy_above_hull_meV_per_atom": 13, "magnetic_order": "none"}, "run_times": {"this_property": ["Our DFT code, r²SCAN single point with Bader charges (8 atoms, 784 k-points): 13 s on 4 vCPUs (AMD EPYC)."]}}